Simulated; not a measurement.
{"formula": "Sc5InGa2", "space_group": "I4/mcm", "property": "magnetic ground state among collinear orders", "method": {"name": "r²SCAN", "program": "dft", "known_error": "On metals with no moment on V to Ni or in an f shell in our tests, it told rightly whether a magnet has a net moment or is an antiferromagnet in 4 of 7, gave moments to 7 of 18 that have no magnetic order, and made weak magnets' moments several times too large. Its competing phases and elements may have used any of our builds. Put on one zero, their energies agreed within 0.13 meV per atom in nine of ten, but about one magnetic run in fifty ended in another state."}, "notes": ["The moments are spins alone, and a site's is that within a sphere whose radius is about 0.4 of its atom's shortest bond.", "A label such as Sc1 counts that element's sites, in the structure's order.", "The polarisation is averaged over about 0.1 eV."], "caution": "Some of these results are doubtful; see the notes after them.", "structure": {"cell": {"a": 7.28, "c": 13.215}, "sites": [["Sc", "4c", 0, 0, 0], ["Sc", "16l", 0.1656, 0.6656, 0.1424], ["In", "4a", 0, 0, 0.25], ["Ga", "8h", 0.3716, 0.8716, 0]], "relaxed_in": "r²SCAN", "starting_structure": "a calculated one from the Alexandria database"}, "values": {"magnetic_order": "ferromagnetic", "kind_of_order_is_decided_in_this_method": false, "net_moment_μB_per_formula_unit": 1.29, "magnetisation_T": 0.086, "site_moments_μB": {"Sc1": 0.08, "Sc2": 0.14}, "spin_polarisation_at_fermi_level_percent": 14, "list_of_orders": [{"order": "parallel spins", "energy_meV_per_magnetic_atom": -0.4}, {"order": "no moments", "energy_meV_per_magnetic_atom": 8.1}]}, "ground_state": {"method": "r²SCAN", "program": "dft", "energy_above_hull_meV_per_atom": 12}, "notes_on_the_results": {"notes": ["By their coarse meshes of k-points, the list's energies can be several meV off.", "The magnetic order is undecided, since the lowest states are too close to rank with confidence. One of them has a net moment of 0.7 μB per formula unit, and the values are for another. DFT often gives a metal weak moments that the real one lacks, so this one's may not be real.", "No state is clearly lower than this one, of those found from 13 collinear starts. The list's distances and energies, per Sc, are from rougher runs with fewer k-points, on the structure relaxed from parallel spins. With the two compared states relaxed and with the full k-points, the best other state lies 7.7 meV per Sc higher. One rougher run, whose opposed spins are slight within the atomic spheres, ended 0.1 meV per Sc above parallel spins, and isn't counted among the other states. So parallel spins may lead by less or not at all."]}}